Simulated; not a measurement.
{"formula": "Sr2Au4Zn3Bi", "space_group": "P-4m2", "property": "plasma frequency and Fermi velocity", "method": {"name": "r²SCAN", "program": "The DFT code and BoltzTraP2 26.3.1", "known_error": "In our tests on 28 metals, its plasma frequencies missed the measured ones by 13% in the median and were mostly too high, most of all in the magnets Fe and FeSn, at 1.7 and 2.6 times the measured."}, "notes": ["BoltzTraP2 interpolated the bands from 1470 irreducible k-points. The sums over the Fermi surface are at 300 K, without spin–orbit coupling. The plasma frequency is Drude's, unscreened. All electrons are taken to have one mean free path λ, which isn't calculated. Correlations that make electrons heavier are left out."], "values": {"plasma_frequency_eV": 4.2, "rms_fermi_velocity_1e5_m_per_s": 6.32, "resistivity_times_mean_free_path_1e-16_ohm_m2": 18.8, "lowest_plasma_frequency_eV": 2.67, "highest_plasma_frequency_eV": 4.78, "resistivity_times_mean_free_path_along_best_axis_1e-16_ohm_m2": 14.8, "resistivity_times_mean_free_path_along_worst_axis_1e-16_ohm_m2": 41.3}, "structure": {"cell": {"a": 4.579, "c": 10.877}, "sites": [["Sr", "2g", 0, 0.5, 0.2361], ["Au", "1a", 0, 0, 0], ["Au", "1b", 0.5, 0.5, 0], ["Au", "2g", 0, 0.5, 0.658], ["Zn", "1c", 0.5, 0.5, 0.5], ["Zn", "2g", 0, 0.5, 0.8886], ["Bi", "1d", 0, 0, 0.5]], "relaxed_in": "r²SCAN", "starting_structure": "a calculated one from the Alexandria database"}, "ground_state": {"method": "r²SCAN", "program": "dft", "energy_above_hull_meV_per_atom": 78, "magnetic_order": "none"}, "notes_on_the_results": {"notes": ["The plasma frequency is 4.78 eV in the ab plane and 2.67 along c, with a root mean square of 4.20. On their own k-mesh, these sums have 0.38 states per eV and atom at the Fermi level.", "The resistivity times λ is 14.8 × 10⁻¹⁶ Ω m² in the ab plane and 41.3 along c, with a harmonic mean of 18.8."]}, "run_times": {"this_property": ["r²SCAN single point with band energies (10 atoms, 196 k-points, bands at 40 k-points): 32 s on 4 vCPUs (AMD EPYC).", "r²SCAN single point with band energies, 9 runs (10 atoms, 196 k-points): from 15 s (bands at 105 k-points) to 47 s (bands at 320 k-points) on 16 vCPUs (AMD EPYC), summing to 5.3 min.", "BoltzTraP2, band interpolation and Boltzmann transport, 5 runs (10 atoms, 7 bands): from 5 s (40 irreducible k-points) to 21 s (1,470 irreducible k-points) on 4 vCPUs (AMD EPYC), summing to 49 s.", "Together these used 91 vCPU-minutes."]}}